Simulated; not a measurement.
{"formula": "KAg3TiS4", "space_group": "P-43m", "property": "band gap", "method": {"name": "HSE06, without phonons or spin–orbit coupling, but for the values that name the coupling", "program": "dft", "known_error": "In our tests on nine compounds of Cu with an early transition metal, HSE06 was usually too wide, by 0.3 eV on average, and in two such oxides of Ag it was within 0.25."}, "notes": ["HSE06's band edges were sought on its k-mesh, at points where the ground state's bands lie at or near their edges, and where its own levels pointed to a narrower gap. So a place that symmetry doesn't fix is usually taken from those bands, and is only rough.", "Coordinates of k are in the reciprocal axes of the conventional cell."], "values": {"band_gap_eV": 2.49, "gap_type": "indirect", "valence_top_at": "R", "conduction_bottom_at": "Γ", "least_direct_gap_eV": 3.02, "least_direct_gap_at": "near k = (0.5, 0.5, 0.32)", "band_gap_with_spin_orbit_eV": 2.43}, "structure": {"cell": {"a": 6.118}, "sites": [["K", "1a", 0, 0, 0], ["Ag", "3c", 0, 0.5, 0.5], ["Ti", "1b", 0.5, 0.5, 0.5], ["S", "4e", 0.2837, 0.2837, 0.2837]], "relaxed_in": "r²SCAN+rVV10", "starting_structure": "a calculated one, made by putting other elements into a structure from the Materials Project or the Crystallography Open Database and relaxing it with the learned potential PET-OMat"}, "ground_state": {"method": "r²SCAN+rVV10", "program": "dft", "energy_above_hull_meV_per_atom": 9, "band_gap_eV": 1.72, "magnetic_order": "none"}, "notes_on_the_results": {"notes": ["The gap with spin–orbit coupling is HSE06's, less the 0.06 eV that the coupling takes from the gap in r²SCAN on this structure."]}, "run_times": {"this_property": ["HSE06 single point with band energies (9 atoms, 54 k-points, bands at 3 k-points): 9 s on 16 vCPUs (AMD EPYC).", "r²SCAN single point, 2 runs (9 atoms): 7 s (54 k-points) and 19 s (256 k-points) on 4 vCPUs (Intel Xeon).", "r²SCAN single point with band energies, 2 runs (9 atoms, 54 k-points): 14 s (bands at 11 k-points) and 17 s (bands at 19 k-points) on 4 vCPUs (Intel Xeon).", "r²SCAN+SOC single point with band energies (9 atoms, 54 k-points, with a search for the band edges over many further k-points): 11 s on 16 vCPUs (AMD EPYC).", "Together these used 9.1 vCPU-minutes.", "Of these, the runs added for a study of the band edges with spin–orbit coupling (methods run: r²SCAN, r²SCAN+SOC) used 6.7 vCPU-minutes.", "A calculation may also rest on runs that weren't added for it."]}}